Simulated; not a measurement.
{"formula": "Sc3In2Ga", "space_group": "P4/mmm", "property": "magnetic ground state among collinear orders", "method": {"name": "r²SCAN", "program": "dft", "known_error": "On metals with no moment on V to Ni or in an f shell in our tests, it told rightly whether a magnet has a net moment or is an antiferromagnet in 4 of 7, gave moments to 7 of 18 that have no magnetic order, and made weak magnets' moments several times too large. Its competing phases and elements may have used any of our builds. Put on one zero, their energies agreed within 0.13 meV per atom in nine of ten, but about one magnetic run in fifty ended in another state."}, "notes": ["The moments are spins alone, and a site's is that within a sphere whose radius is about 0.4 of its atom's shortest bond.", "A label such as Sc1 counts that element's sites, in the structure's order.", "r²SCAN can give a metal moments that are too large, or that the real one lacks, and can choose the wrong order."], "caution": "Some of these results are doubtful; see the notes after them.", "structure": {"cell": {"a": 3.157, "c": 12.664}, "sites": [["Sc", "1a", 0, 0, 0], ["Sc", "2g", 0, 0, 0.3504], ["In", "2h", 0.5, 0.5, 0.1738], ["Ga", "1d", 0.5, 0.5, 0.5]], "relaxed_in": "r²SCAN", "starting_structure": "a calculated one from the Alexandria database"}, "values": {"magnetic_order": "antiferromagnetic", "kind_of_order_is_decided_in_this_method": false, "net_moment_μB_per_formula_unit": 0.0, "site_moments_μB": {"Sc1": [0.43, -0.43], "Sc2": [0.27, -0.27]}, "list_of_orders": [{"order": "the ground state's order (spins opposed in none of the Sc1–Sc1 pairs at 3.14 Å, all of the Sc2–Sc2 pairs at 3.83 Å and all of the Sc1–Sc2 pairs at 4.50 Å)", "energy_meV_per_magnetic_atom": -4.1}, {"order": "spins opposed in none of the Sc1–Sc1 pairs at 3.14 Å, all of the Sc2–Sc2 pairs at 3.83 Å and half of the Sc1–Sc2 pairs at 4.50 Å", "energy_meV_per_magnetic_atom": -2.8}, {"order": "spins opposed in none of the Sc1–Sc1 pairs at 3.14 Å, all of the Sc2–Sc2 pairs at 3.83 Å and none of the Sc1–Sc2 pairs at 4.50 Å", "energy_meV_per_magnetic_atom": -1.2}, {"order": "parallel spins", "energy_meV_per_magnetic_atom": 0}]}, "ground_state": {"method": "r²SCAN", "program": "dft", "energy_above_hull_meV_per_atom": 19}, "notes_on_the_results": {"notes": ["By their coarse meshes of k-points, the list's energies can be several meV off.", "The magnetic order is undecided, since the lowest states are too close to rank with confidence. One of them has a net moment of 0.5 μB per formula unit, and the values are for another. Spins are parallel out to 3.16 Å, and opposed in all of the Sc2–Sc2 pairs at 3.79 Å and in all of the Sc1–Sc2 pairs at 4.44 Å. The spins form alternating (001) layers, 3.8 to 4.4 Å apart.", "This is the lowest state found from 15 collinear starts. The list's distances and energies, per Sc, are from rougher runs with fewer k-points, on the structure relaxed from parallel spins. With the two compared states relaxed and with the full k-points, this state lies 4.8 meV per Sc below parallel spins. The list leaves out further states, from −0.9 up."]}}